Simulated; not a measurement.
{"formula": "KPO3", "space_group": "P2_1/c", "property": "spin–orbit splittings at the band edges", "method": {"name": "r²SCAN with spin–orbit coupling", "program": "dft", "known_error": "In our tests on 11 semiconductors with no atom heavier than tellurium, r²SCAN's split-off energies were typically 5% under the measured ones (in Carrier and Wei, arXiv:cond-mat/0403409), while its gaps are usually too narrow, and its spin splittings have had only one test against measurement (Sakano et al., arXiv:1205.3005)."}, "notes": ["The bands, and so the gap, were made self-consistent with spin–orbit coupling, with no atom moved.", "The crystal has an inversion, which with time reversal keeps every level twofold, so no band's spins are split.", "The remaining notes are on the crystal's structure and ground state.", "The gap in r²SCAN is typically 20 to 30% too narrow, by our tests."], "values": {"r²SCAN_gap_without_the_coupling_eV": 5.88, "r²SCAN_gap_with_the_coupling_eV": 5.88, "valence_top_at": "Γ", "conduction_bottom_at": "Γ", "valence_spin_splitting_meV": 0, "valence_spin_splitting_coefficient_α_eV_Å": 0, "conduction_spin_splitting_meV": 0, "conduction_spin_splitting_coefficient_α_eV_Å": 0}, "structure": {"cell": {"a": 11.297, "b": 4.558, "c": 14.083, "beta": 116.81}, "sites": [["K", "4e", 0.0663, 0.2099, 0.3599], ["K", "4e", 0.3942, 0.7384, 0.0657], ["P", "4e", 0.2153, 0.1886, 0.1629], ["P", "4e", 0.3117, 0.6863, 0.3088], ["O", "4e", 0.0818, 0.212, 0.1585], ["O", "4e", 0.1997, 0.7072, 0.3369], ["O", "4e", 0.2367, 0.2395, 0.569], ["O", "4e", 0.2757, 0.6373, 0.6991], ["O", "4e", 0.3228, 0.1368, 0.767], ["O", "4e", 0.4477, 0.7401, 0.8908]], "relaxed_in": "r²SCAN", "starting_structure": "a calculated one from the Materials Project"}, "ground_state": {"method": "r²SCAN", "program": "dft", "energy_above_hull_meV_per_atom": 0, "magnetic_order": "none"}, "notes_on_the_results": {"notes": ["Without the coupling, neither edge is a threefold level that lies clear of the other bands, so no split-off energy is given."]}, "run_times": {"this_property": ["r²SCAN+SOC single point with band energies (40 atoms, 18 k-points, with a search for the band edges over many further k-points): 37 s on 16 vCPUs (AMD EPYC)."]}}